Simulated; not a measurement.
{"series": "A free film of monoclinic (P2₁/c) ZrO2 with (110) faces, 8 layers of cations thick, at its crystal's own lattice, with n × (H2O taken up) on each face of the cell", "what_changes": "the number n", "about": "These values are gathered from the members' own records, and the series may have further members that aren't given here. A pair of members is compared in the methods that have both. The methods disagree on it if two put it in opposite orders, each by more than any stated margin, and it's otherwise too close to tell if one is within that margin. Signs are counted likewise. A percentage is null where the mean size is within the margin. Agreement between methods doesn't show that they're right.", "quantities": [{"quantity": "the mean surface energy of its two faces, against free H2O at 0 K, in J/m²", "methods_and_checks": ["Single points, in VASP unless another code is named, on r²SCAN+rVV10 structures that the learned potential PET-MAD searched, at 0 K with static nuclei. One-shot HSE06 is HSE06's energy and levels on r²SCAN+rVV10's orbitals, without self-consistency. r²SCAN+rVV10's adsorption energies of water, with no vibrations, against 10 heats measured on oxides' powders: 39% off on average (our mark is 25%), and 10 are too large in size; the changes between them are 59% off (mark 50%), and 26 of 33 go the right way. This missed our marks. r²SCAN+rVV10's adsorption energies of water and ammonia, with no vibrations, against 6 from thermal desorption off single faces of TiO2 and MgO: 24% off on average (our mark is 25%), and 5 are too large in size; the changes between them are 40% off (mark 50%), and 6 of 6 go the right way. This met our marks. r²SCAN+rVV10's surface energies with water, against 7 measured on powders: 62% off on average (our mark is 25%), and 0 are too large in size; the changes between them are 92% off (mark 50%), and 13 of 17 go the right way. This missed our marks. A search with twice the effort, from another seed, found a lower form, by over 0.02 J/m², in 3 of 34 films with an ending or moved ions that keep their phase. The largest gain was 0.09 J/m², or 8% of their mean surface energy. The records give the forms so found, but a film with no such start may have missed as much."], "members": [{"member": "n = 1", "r²SCAN+rVV10": 0.911, "r²SCAN": 0.746, "PBEsol": 0.655, "LDA": 0.693, "one-shot HSE06": 0.679}, {"member": "n = 2", "r²SCAN+rVV10": 0.287, "r²SCAN": 0.173, "PBEsol": 0.114, "LDA": 0.035, "one-shot HSE06": 0.17}, {"member": "n = 3", "r²SCAN+rVV10": -0.27, "r²SCAN": -0.31, "PBEsol": -0.346, "LDA": -0.624, "one-shot HSE06": -0.2}, {"member": "n = 4", "note": "Some of its molecules are on no cation, and its levels depend on how those are turned, so they aren't compared.", "r²SCAN+rVV10": -0.637, "r²SCAN": -0.622, "PBEsol": -0.686, "LDA": -1.103, "one-shot HSE06": -0.452}, {"member": "n = 5", "note": "Some of its molecules are on no cation, and its levels depend on how those are turned, so they aren't compared.", "r²SCAN+rVV10": -0.892, "r²SCAN": -0.841, "PBEsol": -0.942, "LDA": -1.476, "one-shot HSE06": -0.634}], "agreement": {"margin": 0.02, "all methods": {"on_each_member's_sign": {"agree": 5, "disagree": 0}, "on_each_pair's_order": {"agree": 10, "disagree": 0}}, "r²SCAN against r²SCAN+rVV10": {"on_each_member's_sign": {"agree": 5, "disagree": 0}, "on_each_pair's_order": {"agree": 10, "disagree": 0}, "mean_difference": -0.0506, "mean_absolute_difference_as_percent_of_the_mean_size": 12.8, "mean_absolute_difference_in_changes_between_members_as_percent_of_their_mean_size": 12.4}, "PBEsol against r²SCAN+rVV10": {"on_each_member's_sign": {"agree": 5, "disagree": 0}, "on_each_pair's_order": {"agree": 10, "disagree": 0}, "mean_difference": -0.121, "mean_absolute_difference_as_percent_of_the_mean_size": 20.2, "mean_absolute_difference_in_changes_between_members_as_percent_of_their_mean_size": 11.9}, "LDA against r²SCAN+rVV10": {"on_each_member's_sign": {"agree": 5, "disagree": 0}, "on_each_pair's_order": {"agree": 10, "disagree": 0}, "mean_difference": -0.375, "mean_absolute_difference_as_percent_of_the_mean_size": 62.5, "mean_absolute_difference_in_changes_between_members_as_percent_of_their_mean_size": 20.9}, "one-shot HSE06 against r²SCAN+rVV10": {"on_each_member's_sign": {"agree": 5, "disagree": 0}, "on_each_pair's_order": {"agree": 10, "disagree": 0}, "mean_difference": 0.0328, "mean_absolute_difference_as_percent_of_the_mean_size": 28.8, "mean_absolute_difference_in_changes_between_members_as_percent_of_their_mean_size": 28.3}}}, {"quantity": "the film's energy over the compound's usual crystal, against free H2O at 0 K, in meV per cation", "methods_and_checks": ["Single points, in VASP unless another code is named, on r²SCAN+rVV10 structures that the learned potential PET-MAD searched, at 0 K with static nuclei. One-shot HSE06 is HSE06's energy and levels on r²SCAN+rVV10's orbitals, without self-consistency. r²SCAN+rVV10's adsorption energies of water, with no vibrations, against 10 heats measured on oxides' powders: 39% off on average (our mark is 25%), and 10 are too large in size; the changes between them are 59% off (mark 50%), and 26 of 33 go the right way. This missed our marks. r²SCAN+rVV10's adsorption energies of water and ammonia, with no vibrations, against 6 from thermal desorption off single faces of TiO2 and MgO: 24% off on average (our mark is 25%), and 5 are too large in size; the changes between them are 40% off (mark 50%), and 6 of 6 go the right way. This met our marks. r²SCAN+rVV10's surface energies with water, against 7 measured on powders: 62% off on average (our mark is 25%), and 0 are too large in size; the changes between them are 92% off (mark 50%), and 13 of 17 go the right way. This missed our marks. A search with twice the effort, from another seed, found a lower form, by over 0.02 J/m², in 3 of 34 films with an ending or moved ions that keep their phase. The largest gain was 0.09 J/m², or 8% of their mean surface energy. The records give the forms so found, but a film with no such start may have missed as much."], "members": [{"member": "n = 1", "r²SCAN+rVV10": 274.0, "r²SCAN": 224.3, "PBEsol": 197.0, "LDA": 208.2, "one-shot HSE06": 204.3}, {"member": "n = 2", "r²SCAN+rVV10": 86.1, "r²SCAN": 51.9, "PBEsol": 34.4, "LDA": 10.6, "one-shot HSE06": 51.0}, {"member": "n = 3", "r²SCAN+rVV10": -81.3, "r²SCAN": -93.1, "PBEsol": -104.0, "LDA": -187.7, "one-shot HSE06": -60.2}, {"member": "n = 4", "note": "Some of its molecules are on no cation, and its levels depend on how those are turned, so they aren't compared.", "r²SCAN+rVV10": -191.6, "r²SCAN": -187.2, "PBEsol": -206.3, "LDA": -331.7, "one-shot HSE06": -136.0}, {"member": "n = 5", "note": "Some of its molecules are on no cation, and its levels depend on how those are turned, so they aren't compared.", "r²SCAN+rVV10": -268.2, "r²SCAN": -252.8, "PBEsol": -283.1, "LDA": -443.7, "one-shot HSE06": -190.6}], "agreement": {"margin": 3.0, "all methods": {"on_each_member's_sign": {"agree": 5, "disagree": 0}, "on_each_pair's_order": {"agree": 10, "disagree": 0}}, "r²SCAN against r²SCAN+rVV10": {"on_each_member's_sign": {"agree": 5, "disagree": 0}, "on_each_pair's_order": {"agree": 10, "disagree": 0}, "mean_difference": -15.2, "mean_absolute_difference_as_percent_of_the_mean_size": 12.8, "mean_absolute_difference_in_changes_between_members_as_percent_of_their_mean_size": 12.4}, "PBEsol against r²SCAN+rVV10": {"on_each_member's_sign": {"agree": 5, "disagree": 0}, "on_each_pair's_order": {"agree": 10, "disagree": 0}, "mean_difference": -36.2, "mean_absolute_difference_as_percent_of_the_mean_size": 20.1, "mean_absolute_difference_in_changes_between_members_as_percent_of_their_mean_size": 11.8}, "LDA against r²SCAN+rVV10": {"on_each_member's_sign": {"agree": 5, "disagree": 0}, "on_each_pair's_order": {"agree": 10, "disagree": 0}, "mean_difference": -113.0, "mean_absolute_difference_as_percent_of_the_mean_size": 62.5, "mean_absolute_difference_in_changes_between_members_as_percent_of_their_mean_size": 20.9}, "one-shot HSE06 against r²SCAN+rVV10": {"on_each_member's_sign": {"agree": 5, "disagree": 0}, "on_each_pair's_order": {"agree": 10, "disagree": 0}, "mean_difference": 9.9, "mean_absolute_difference_as_percent_of_the_mean_size": 28.8, "mean_absolute_difference_in_changes_between_members_as_percent_of_their_mean_size": 28.3}}}, {"quantity": "the film's gap, in eV", "methods_and_checks": ["Single points, in VASP unless another code is named, on r²SCAN+rVV10 structures that the learned potential PET-MAD searched, at 0 K with static nuclei. One-shot HSE06 is HSE06's energy and levels on r²SCAN+rVV10's orbitals, without self-consistency. The crystals' ionisation energies in HSE06, one-shot or self-consistent, against 9 from photoemission on oxides and GaN: 7% off on average (our mark is 10%), and 3 are too large in size; the changes between them are 71% off (mark 50%), and 24 of 27 go the right way. This missed our marks. A search with twice the effort, from another seed, found a lower form, by over 0.02 J/m², in 3 of 34 films with an ending or moved ions that keep their phase. The largest gain was 0.09 J/m², or 8% of their mean surface energy. The records give the forms so found, but a film with no such start may have missed as much. With hydrogen on the faces, the levels depend on which of several nearly tied arrangements is lowest. In 33 of our first 94 watered films with several forms, those within 0.1 eV of each other differed by over 0.5 eV in the vacuum's step, and by up to 1.9 eV, or 30% of an ionisation energy. One-shot gaps are wider than self-consistent ones by 10% in TiO2, 32% in CeO2, and within 5% of them in our other compounds that had both."], "members": [{"member": "n = 1", "r²SCAN+rVV10": 4.23, "one-shot HSE06": 5.44}, {"member": "n = 2", "r²SCAN+rVV10": 4.27, "one-shot HSE06": 5.47}, {"member": "n = 3", "r²SCAN+rVV10": 4.32, "one-shot HSE06": 5.5}, {"member": "n = 4", "note": "Some of its molecules are on no cation, and its levels depend on how those are turned, so they aren't compared."}, {"member": "n = 5", "note": "Some of its molecules are on no cation, and its levels depend on how those are turned, so they aren't compared."}], "agreement": {"margin": 0.05, "one-shot HSE06 against r²SCAN+rVV10": {"on_each_member's_sign": {"agree": 3, "disagree": 0}, "on_each_pair's_order": {"agree": 1, "disagree": 0, "too_close_to_tell": 2}, "mean_difference": 1.2, "mean_absolute_difference_as_percent_of_the_mean_size": 28.0, "mean_absolute_difference_in_changes_between_members_as_percent_of_their_mean_size": 33.3}}}, {"quantity": "the crystal's ionisation energy through the film's faces, as their mean, in eV", "methods_and_checks": ["Single points, in VASP unless another code is named, on r²SCAN+rVV10 structures that the learned potential PET-MAD searched, at 0 K with static nuclei. One-shot HSE06 is HSE06's energy and levels on r²SCAN+rVV10's orbitals, without self-consistency. The crystals' ionisation energies in HSE06, one-shot or self-consistent, against 9 from photoemission on oxides and GaN: 7% off on average (our mark is 10%), and 3 are too large in size; the changes between them are 71% off (mark 50%), and 24 of 27 go the right way. This missed our marks. A search with twice the effort, from another seed, found a lower form, by over 0.02 J/m², in 3 of 34 films with an ending or moved ions that keep their phase. The largest gain was 0.09 J/m², or 8% of their mean surface energy. The records give the forms so found, but a film with no such start may have missed as much. With hydrogen on the faces, the levels depend on which of several nearly tied arrangements is lowest. In 33 of our first 94 watered films with several forms, those within 0.1 eV of each other differed by over 0.5 eV in the vacuum's step, and by up to 1.9 eV, or 30% of an ionisation energy. One-shot gaps are wider than self-consistent ones by 10% in TiO2, 32% in CeO2, and within 5% of them in our other compounds that had both."], "members": [{"member": "n = 1", "r²SCAN+rVV10": 6.87, "one-shot HSE06": 7.6}, {"member": "n = 2", "r²SCAN+rVV10": 5.85, "one-shot HSE06": 6.58}, {"member": "n = 3", "r²SCAN+rVV10": 6.23, "one-shot HSE06": 6.96}, {"member": "n = 4", "note": "Some of its molecules are on no cation, and its levels depend on how those are turned, so they aren't compared."}, {"member": "n = 5", "note": "Some of its molecules are on no cation, and its levels depend on how those are turned, so they aren't compared."}], "agreement": {"margin": 0.05, "one-shot HSE06 against r²SCAN+rVV10": {"on_each_member's_sign": {"agree": 3, "disagree": 0}, "on_each_pair's_order": {"agree": 3, "disagree": 0}, "mean_difference": 0.73, "mean_absolute_difference_as_percent_of_the_mean_size": 11.6, "mean_absolute_difference_in_changes_between_members_as_percent_of_their_mean_size": 0.0}}}, {"quantity": "the energy of the change from the bare film, against free H2O at 0 K, in eV for each (H2O taken up)", "methods_and_checks": ["Single points, in VASP unless another code is named, on r²SCAN+rVV10 structures that the learned potential PET-MAD searched, at 0 K with static nuclei. One-shot HSE06 is HSE06's energy and levels on r²SCAN+rVV10's orbitals, without self-consistency. r²SCAN+rVV10's adsorption energies of water, with no vibrations, against 10 heats measured on oxides' powders: 39% off on average (our mark is 25%), and 10 are too large in size; the changes between them are 59% off (mark 50%), and 26 of 33 go the right way. This missed our marks. r²SCAN+rVV10's adsorption energies of water and ammonia, with no vibrations, against 6 from thermal desorption off single faces of TiO2 and MgO: 24% off on average (our mark is 25%), and 5 are too large in size; the changes between them are 40% off (mark 50%), and 6 of 6 go the right way. This met our marks. r²SCAN+rVV10's surface energies with water, against 7 measured on powders: 62% off on average (our mark is 25%), and 0 are too large in size; the changes between them are 92% off (mark 50%), and 13 of 17 go the right way. This missed our marks. A search with twice the effort, from another seed, found a lower form, by over 0.02 J/m², in 3 of 34 films with an ending or moved ions that keep their phase. The largest gain was 0.09 J/m², or 8% of their mean surface energy. The records give the forms so found, but a film with no such start may have missed as much."], "members": [{"member": "n = 1", "r²SCAN+rVV10": -1.925, "r²SCAN": -1.794, "PBEsol": -1.726, "LDA": -2.094, "one-shot HSE06": -1.667}, {"member": "n = 2", "r²SCAN+rVV10": -1.714, "r²SCAN": -1.587, "PBEsol": -1.513, "LDA": -1.838, "one-shot HSE06": -1.447}, {"member": "n = 3", "r²SCAN+rVV10": -1.589, "r²SCAN": -1.444, "PBEsol": -1.378, "LDA": -1.754, "one-shot HSE06": -1.261}, {"member": "n = 4", "note": "Some of its molecules are on no cation, and its levels depend on how those are turned, so they aren't compared.", "r²SCAN+rVV10": -1.413, "r²SCAN": -1.271, "PBEsol": -1.238, "LDA": -1.603, "one-shot HSE06": -1.097}, {"member": "n = 5", "note": "Some of its molecules are on no cation, and its levels depend on how those are turned, so they aren't compared.", "r²SCAN+rVV10": -1.253, "r²SCAN": -1.122, "PBEsol": -1.113, "LDA": -1.462, "one-shot HSE06": -0.965}], "agreement": {"margin": 0.03, "all methods": {"on_each_member's_sign": {"agree": 5, "disagree": 0}, "on_each_pair's_order": {"agree": 10, "disagree": 0}}, "r²SCAN against r²SCAN+rVV10": {"on_each_member's_sign": {"agree": 5, "disagree": 0}, "on_each_pair's_order": {"agree": 10, "disagree": 0}, "mean_difference": 0.135, "mean_absolute_difference_as_percent_of_the_mean_size": 8.6, "mean_absolute_difference_in_changes_between_members_as_percent_of_their_mean_size": 2.9}, "PBEsol against r²SCAN+rVV10": {"on_each_member's_sign": {"agree": 5, "disagree": 0}, "on_each_pair's_order": {"agree": 10, "disagree": 0}, "mean_difference": 0.185, "mean_absolute_difference_as_percent_of_the_mean_size": 11.7, "mean_absolute_difference_in_changes_between_members_as_percent_of_their_mean_size": 10.2}, "LDA against r²SCAN+rVV10": {"on_each_member's_sign": {"agree": 5, "disagree": 0}, "on_each_pair's_order": {"agree": 10, "disagree": 0}, "mean_difference": -0.171, "mean_absolute_difference_as_percent_of_the_mean_size": 10.9, "mean_absolute_difference_in_changes_between_members_as_percent_of_their_mean_size": 11.9}, "one-shot HSE06 against r²SCAN+rVV10": {"on_each_member's_sign": {"agree": 5, "disagree": 0}, "on_each_pair's_order": {"agree": 10, "disagree": 0}, "mean_difference": 0.291, "mean_absolute_difference_as_percent_of_the_mean_size": 18.5, "mean_absolute_difference_in_changes_between_members_as_percent_of_their_mean_size": 11.5}}}, {"quantity": "the mean surface stress, in N/m", "methods_and_checks": ["Single points, in VASP unless another code is named, on r²SCAN+rVV10 structures that the learned potential PET-MAD searched, at 0 K with static nuclei. One-shot HSE06 is HSE06's energy and levels on r²SCAN+rVV10's orbitals, without self-consistency. It hasn't been checked against measurements. A search with twice the effort, from another seed, found a lower form, by over 0.02 J/m², in 3 of 34 films with an ending or moved ions that keep their phase. The largest gain was 0.09 J/m², or 8% of their mean surface energy. The records give the forms so found, but a film with no such start may have missed as much."], "members": [{"member": "n = 1", "r²SCAN+rVV10": -0.8}, {"member": "n = 2", "r²SCAN+rVV10": 0.09}, {"member": "n = 3", "r²SCAN+rVV10": 0.64}, {"member": "n = 4", "note": "Some of its molecules are on no cation, and its levels depend on how those are turned, so they aren't compared.", "r²SCAN+rVV10": 0.39}, {"member": "n = 5", "note": "Some of its molecules are on no cation, and its levels depend on how those are turned, so they aren't compared.", "r²SCAN+rVV10": 0.31}]}]}